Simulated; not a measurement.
{"formula": "MnTi2Te6", "space_group": "P-3m1", "property": "orbital make-up of the electronic states", "method": {"name": "r²SCAN+rVV10, with Löwdin's projections of the states", "program": "our DFT code", "known_error": "In our tests on 61 crystals, our DFT code and VASP agreed within 0.05 eV on a centre and 1 point on a share nine times in ten, but another choice of orbitals often changes a share by 10 to 60% of itself, and typically moves a centre by 0.1 eV, or by 0.3 for an early metal's d and 0.7 for a metal's p."}, "notes": ["Our DFT code projects the states on free atoms' orbitals, made orthogonal by Löwdin's method, and our own script averages over energy, so counts and shares are approximate.", "A shell's centre is the mean energy of the middle 80% of its filled states, over all its element's atoms, and its marks are the means around their 10% and 90% points. Its count includes its share of the bonds, so a formally empty shell has one too.", "Energies are from the Fermi level, and states are counted down to −12 eV, or −17 for Ti 3d, Te 5s and Te 5p. A shell may have gaps between its marks, so its centre is a mean and needn't be a level. Weight in a distant band can pull a mark far out, and the centre too.", "Densities of states are of both spins, and are converged to about 5%, except beside narrow peaks and in dips. Those at the Fermi level are averaged over about 0.1 eV, so beside a steep edge they take in its tail.", "The rest of the states lies in shells that aren't named, such as most elements' outer s, or in no orbital, as between the atoms. Most metals' empty p shells aren't projected on, so their neighbours' counts and shares take in part of that weight.", "These states are calculated without spin–orbit coupling, which would split Te 5p.", "The remaining notes are on the crystal's structure and ground state.", "r²SCAN+rVV10 can give a metal moments that are too large, or that the real one lacks, and can choose the wrong order."], "caution": "The crystal's structure or ground state is in some doubt; see the notes after the results.", "values": {"filled_shells": {"Mn 3d": {"electrons_per_atom": 5.5, "centre_eV": -3.61, "lower_mark_eV": -4.9, "upper_mark_eV": -2.0}, "Ti 3d": {"electrons_per_atom": 2.8, "centre_eV": -2.39, "lower_mark_eV": -5.8, "upper_mark_eV": -0.8}, "Te 5s": {"electrons_per_atom": 1.9, "centre_eV": -11.32, "lower_mark_eV": -12.2, "upper_mark_eV": -8.5}, "Te 5p": {"electrons_per_atom": 4.4, "centre_eV": -2.92, "lower_mark_eV": -4.9, "upper_mark_eV": -1.1}}, "states_at_the_fermi_level_per_eV_per_atom": 0.49, "mean_states_per_eV_per_atom_in_ranges_from_the_fermi_level": {"−1.5 to 0 eV": 0.43, "−0.3 to 0 eV": 0.3, "0 to 0.3 eV": 0.58, "0 to 1.5 eV": 1.1}, "shares_at_the_fermi_level_percent": {"Ti 3d": 46, "Te 5p": 41, "Mn 3d": 7, "Te 5s": 1, "the rest": 4}, "states_at_the_fermi_level_per_eV_per_atom_of_its_element": {"Mn 3d": 0.33, "Ti 3d": 1.03, "Te 5s": 0.01, "Te 5p": 0.31}}, "structure": {"cell": {"a": 3.807, "c": 19.52}, "sites": [["Mn", "1a", 0, 0, 0], ["Ti", "2c", 0, 0, 0.3319], ["Te", "2d", "1/3", "2/3", 0.0795], ["Te", "2d", "1/3", "2/3", 0.4182], ["Te", "2d", "1/3", "2/3", 0.7544]], "relaxed_in": "r²SCAN+rVV10", "starting_structure": "a calculated one, made by putting other elements into a structure from the Materials Project or the Crystallography Open Database and relaxing it with the learned potential PET-OMat"}, "ground_state": {"method": "r²SCAN+rVV10", "program": "our DFT code", "energy_above_hull_meV_per_atom": 10, "magnetic_order": "ferromagnetic", "kind_of_order_is_decided_in_this_method": false}, "notes_on_the_results": {"notes": ["Within 1.5 eV of the Fermi level the density of states, per eV and atom and averaged over about 0.1 eV, is highest (2.13) at +1.20 eV. Within 1.5 eV of the Fermi level it is lowest (0.21) at −0.30 eV.", "The remaining notes are on the crystal's structure and ground state.", "The crystal's relaxation moved far from the starting structure.", "The crystal's relaxation began in space group P3m1 with 9 atoms in the primitive cell, and ended within 0.03 Å of the higher symmetry of space group P-3m1.", "The magnetic order is undecided, since the lowest states are too close to rank with confidence."]}, "run_times": {"this_property": ["Our DFT code, r²SCAN+rVV10 single point with density of states (9 atoms, 363 k-points, 1,600-point k-mesh for the density of states, spin-polarised): 62 s on 16 vCPUs (AMD EPYC)."]}}